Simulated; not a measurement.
{"formula": "Sr2NiIr3Ge4", "space_group": "P-4m2", "property": "Mössbauer parameters", "of": {"nucleus": "193Ir"}, "method": {"name": "r²SCAN", "program": "dft", "known_error": "These runs use the DFT code's usual PAW data, as the ground state did."}, "notes": ["The hyperfine field rests on the calculated magnetic order, leaves out its orbital and dipolar parts, which can be as large, and isn't given as a value. It has hardly been tested at this nucleus, and may be several times off.", "Spin–orbit coupling is left out, which can move the gradients at and beside Ir. In our tests it moved some heavy elements' by next to nothing, and Bi's in Bi₂Se₃ by over half.", "The gradients are those of the magnetic state, whose order, uneven filling of the orbitals or slight distortion can give a site a gradient or an asymmetry that the structure's symmetry forbids."], "caution": "The crystal's structure or ground state is in some doubt; see the notes after the results.", "values": {"sites": {"Ir1": {"isomer_shift_mm_per_s": 0.21, "quadrupole_splitting_mm_per_s": 0.93, "Vzz_1e21_V_per_m2": 6.06, "asymmetry": 0, "Vzz_axis": "along c", "contact_hyperfine_field_T": null}, "Ir2": {"isomer_shift_mm_per_s": 0.83, "quadrupole_splitting_mm_per_s": -1.53, "Vzz_1e21_V_per_m2": -9.89, "asymmetry": 0.06, "Vzz_axis": "along c (towards a neighbouring Ge)", "contact_hyperfine_field_T": null}}, "mean_isomer_shift_mm_per_s": 0.62}, "structure": {"cell": {"a": 4.287, "c": 10.122}, "sites": [["Sr", "2g", 0, 0.5, 0.2492], ["Ni", "1a", 0, 0, 0], ["Ir", "1b", 0.5, 0.5, 0], ["Ir", "2g", 0, 0.5, 0.6273], ["Ge", "1c", 0.5, 0.5, 0.5], ["Ge", "1d", 0, 0, 0.5], ["Ge", "2g", 0, 0.5, 0.8776]], "relaxed_in": "r²SCAN", "starting_structure": "a calculated one from the Alexandria database"}, "ground_state": {"method": "r²SCAN", "program": "dft", "energy_above_hull_meV_per_atom": 86, "magnetic_order": "ferromagnetic", "kind_of_order_is_decided_in_this_method": false}, "notes_on_the_results": {"notes": ["The parameters are for atoms at rest. Velocities are for the γ ray of 73 keV. The splitting has the sign of eQVzz, for the ground level's tabulated quadrupole moment Q of +751 mb (Stone, IAEA, INDC(NDS)-0833, 2021). A site's number counts its element's sites in the structure's order.", "At Ir1 the calculation gives a contact hyperfine field of +46.0 T, counted as positive along the crystal's net spin moment.", "At Ir2 the calculation gives a contact hyperfine field of −0.2 T, counted as positive along the crystal's net spin moment.", "By Löwdin's projections in the DFT code, Ir1's d orbitals hold 8.12 electrons, and dxy + dx²−y² − (dxz + dyz)/2 − dz² is −0.25, with z along the axis of Vzz; Ir2's d orbitals hold 8.15 electrons, and dxy + dx²−y² − (dxz + dyz)/2 − dz² is −0.01, with z along the axis of Vzz. These counts move charge from anions to cations, so they compare only between sites with like neighbours, and to about 0.03 electron. A positive imbalance makes Vzz more positive, but uneven p orbitals, which aren't counted, often outweigh it.", "The isomer shift is against Ir metal, from the density at the nucleus by a straight line that is fitted to the measured shifts of 7 sites. So few sites make the known error itself unsure, and five of them are complex ions, which we calculated in salts of our own choice.", "The remaining notes are on the crystal's structure and ground state.", "The magnetic order is undecided, since the lowest states are too close to rank with confidence. DFT often gives a metal weak moments that the real one lacks, so this one's may not be real."]}, "run_times": {"this_property": ["r²SCAN single point with electric field gradients (10 atoms, 2,250 k-points, spin-polarised): 3.6 min on 16 vCPUs (Intel Xeon).", "r²SCAN single point with electric field gradients on a coarser k-mesh as a check (10 atoms, 968 k-points, spin-polarised): 4.3 min on 4 vCPUs (Intel Xeon).", "r²SCAN single point (10 atoms, 486 k-points, spin-polarised): 61 s on 16 vCPUs (AMD EPYC).", "Together these used 92 vCPU-minutes."]}}